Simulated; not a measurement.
{"formula": "BaAcPSe", "space_group": "R3m", "property": "refractive index and optical absorption", "method": {"name": "r²SCAN+rVV10 by independent particles, moved to HSE06's gap, without excitons, local fields, phonons or spin–orbit coupling", "program": "dft", "known_error": "In our tests on 54 crystals with direct gaps over 1.2 eV, it missed the refractive index measured below the gap by 3% on average, while Abbe numbers were about a quarter too high, and absorption near the edge was often only half the measured."}, "notes": ["The onsets share the error of HSE06's gap. In our tests on 150 semiconductors to which it gave 1 to 4 eV, HSE06 missed the measured gap by 0.3 eV on average, and was up to about 1 eV too narrow in ionic ones.", "Coordinates of k are in the reciprocal axes of the conventional cell.", "The remaining notes are on the crystal's structure and ground state.", "The gap in r²SCAN+rVV10 is typically 20 to 30% too narrow, by our tests."], "caution": "Some of these results are doubtful; see the notes after them.", "structure": {"cell": {"a": 4.537, "c": 22.641}, "sites": [["Ba", "3a", 0, 0, 0], ["Ac", "3a", 0, 0, 0.4907], ["P", "3a", 0, 0, 0.754], ["Se", "3a", 0, 0, 0.2421]], "relaxed_in": "r²SCAN+rVV10", "starting_structure": "a calculated one from the Alexandria database"}, "values": {"refractive_index_at_long_wavelengths": 2.64, "electronic_permittivity": 6.97, "refractive_index_at_589_nm": 3.01, "refractive_index_at_589_nm_by_polarisation": {"across c": 3.0, "along c": 3.02}, "birefringence_at_long_wavelengths": 0.061, "birefringence_at_589_nm": 0.013, "abbe_number": null, "onset_of_direct_absorption_at_1_per_μm_eV": 1.66, "onset_above_band_gap_eV": 0.07, "onset_of_direct_absorption_at_10_per_μm_eV": 2.03, "direct_absorption_at_589_nm_per_μm": 11, "efficiency_of_an_ideal_solar_cell_0.5_μm_thick_by_direct_absorption_percent": 27.9}, "ground_state": {"method": "r²SCAN+rVV10", "program": "dft", "energy_above_hull_meV_per_atom": 65, "magnetic_order": "none"}, "notes_on_the_results": {"notes": ["Every transition is moved up by 0.40 eV, which makes the least direct gap 1.65 eV, as in HSE06. The band gap in HSE06 is 1.59 eV, and without phonons nothing is absorbed between the two.", "The transition across r²SCAN+rVV10's least direct gap, at the zone-boundary point k = (0, 0.5, 1), is weak: its Kane energy 2|p|²/m is 0.83 eV, as a mean over polarisations (1.2 across c and 0.00 along c). No transition at that point up to 3.0 eV higher has a mean Kane energy of 1 eV.", "Some polarisation reaches 1 per μm at 1.65 eV, and at 1.80 eV all of them do, a spread of 0.15 eV. By axis, it is first reached at 1.65 eV across c and 1.80 eV along c.", "Up to 9 eV, the mean ε₂, smoothed by 0.1 eV, has a peak of 8.6 at 5.7 eV.", "Light of 589 nm lies above the direct gap, so the index there is the real part of a complex one, which we haven't tested and which can change fast with the wavelength. The mean index doesn't rise from 656 nm to 486, where it is 3.13 and 2.86, so it has no Abbe number.", "Sunlight (AM1.5G) offers 25.8 mA/cm² above the band gap of 1.59 eV, of which a film 500 nm thick on a mirror, with no reflection at its front, absorbs 23.5 by direct transitions. With only the radiative loss of a perfect absorber with that gap, a film's efficiency would be 27.9%.", "Spin–orbit coupling, which is left out, narrows the least direct gap by 0.08 eV, and may move the onsets by as much."]}, "run_times": {"this_property": ["HSE06 single point with band energies (4 atoms, 108 k-points, bands at 2 k-points): 27 s on 16 vCPUs (Intel Xeon).", "r²SCAN+rVV10 single point with independent-particle optics, 2 runs (4 atoms, 108 k-points): 28 s (1 k-point for the optics, 25 empty bands) and 5.1 min (41 empty bands, k·p interpolation between the k-points) on 4 vCPUs (Intel Xeon).", "Together these used 30 vCPU-minutes."]}}